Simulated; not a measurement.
{"formula": "Ag2CuSnSe4", "space_group": "I-4", "property": "surface energy and work function", "of": {"face": "(1 0 1)", "terminations": ["Ag, with Se at 0.72 Å beneath it as cut", "Se, with Ag at 0.77 Å, Se at 1.57 Å and Sn at 2.08 Å beneath it as cut"]}, "method": {"name": "r²SCAN+rVV10 on a slab", "program": "dft", "known_error": "In our r²SCAN tests, work functions were 0.2 eV too low on average and up to 0.7 (37 faces of 16 crystals), and five elements' mean surface energies within 21% of measurement; compounds' are untested."}, "notes": ["The surface stress is rough: in our test on one face of a metal, it went from 0.8 to 1.9 N/m with the mesh and the thickness.", "The cut breaks 7.9 Ag–Se (2.61 Å) and 2.6 Cu–Se (2.37 Å) bonds per nm², for the two new faces together.", "The slab's two sides differ, so its energy and stress are their means, and any pair of numbers is in the order of the terminations.", "The slab is bare and stoichiometric. A learned potential (PET-OMat) chose its cut and starting positions, from which r²SCAN+rVV10 relaxed it, with its middle held. A reconstruction may have been missed, and no other thickness was tried.", "The values leave out spin–orbit coupling."], "caution": "Some of these results are doubtful; see the notes after them.", "values": {"mean_surface_energy_J_per_m2": 0.49, "work_function_eV": [5.3, 5.88], "mean_tensile_surface_stress_averaged_over_directions_N_per_m": 0.0, "outer_atoms_move_out_from_slab_middle_A": [{"Ag": -1.16}, {"Se": -0.17}]}, "structure": {"cell": {"a": 5.938, "c": 11.357}, "sites": [["Ag", "2a", 0, 0, 0], ["Ag", "2c", 0, 0.5, 0.25], ["Cu", "2b", 0, 0, 0.5], ["Sn", "2d", 0, 0.5, 0.75], ["Se", "8g", 0.2306, 0.2366, 0.6176]], "relaxed_in": "r²SCAN+rVV10", "starting_structure": "a calculated one from the Alexandria database", "slab": {"atoms": 24, "thickness_A": 15.8, "surface_cell": {"a": 5.94, "b": 7.06, "gamma": 114.9}}}, "ground_state": {"method": "r²SCAN+rVV10", "program": "dft", "energy_above_hull_meV_per_atom": 27, "magnetic_order": "none"}, "notes_on_the_results": {"notes": ["Relaxing moves Ag atoms by up to 1.3 Å, so the values are of a face that has rearranged, and may no longer end as it was cut.", "Another cut of this face gives 0.47 J/m², as the mean of its two sides."]}, "run_times": {"this_property": ["The learned potential PET-OMat, first guess at the structure, which DFT may not use (8 atoms): 25 s on 4 vCPUs (AMD EPYC).", "The learned potential PET-OMat, screening and relaxations of candidate slabs, 3 runs (at most 112 atoms): from 72 s (1 face) to 6.3 min (14 faces) on 16 vCPUs, summing to 9.9 min.", "r²SCAN+rVV10 relaxation in a fixed cell, 7 runs (cell with vacuum): from 65 s (24 atoms, 36 k-points, 6 steps) to 10 min (48 atoms, 25 k-points, 7 steps) on 16 vCPUs, summing to 30 min.", "r²SCAN+rVV10 single point, 12 runs: from 48 s (8 atoms, 1,024 k-points) to 7.4 min (48 atoms, 50 k-points, cell with vacuum) on 16 vCPUs, summing to 25 min.", "Together these used 17 vCPU-hours.", "These runs were for 7 cuts of its faces together."]}}